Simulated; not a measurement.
{"formula": "SrNiSn2", "space_group": "Cmcm", "property": "relaxed structure and formation energy", "method": {"name": "r²SCAN", "program": "dft", "known_error": "On alloys and other crystals with few anions or none in our tests, it missed measured formation enthalpies by 0.05 eV per atom and volumes by 1.5% on average. Its competing phases and elements may have used any of our builds. Put on one zero, their energies agreed within 0.13 meV per atom in nine of ten, but about one magnetic run in fifty ended in another state."}, "notes": ["A learned potential took the relaxation's first steps, and DFT finished it. No distortion of lower symmetry was looked for, except any that an order of spins or orbitals brings, so the crystal may be unstable against one.", "The values with spin–orbit coupling rest on a further run, with no atom moved. All the others leave it out.", "The hull is built from a list of measured and predicted phases of these elements, in the same method. Most of those were relaxed by a learned potential and then loosely by DFT, which in a few left the potential's cell as it was.", "In our tests the cohesive energies of 22 transition metals missed by 0.4 eV per atom on average, and a compound carries its elements' errors in proportion.", "The states at the Fermi level are averaged over about 0.1 eV.", "A label such as Sn1 counts that element's sites, in the structure's order.", "The formation energy is relative to fcc Sr (ferromagnetic in r²SCAN, unlike the real metal; the moments lower that metal by about 8 meV per Sr atom), ferromagnetic fcc Ni and grey Sn.", "Our list of phases has no other structure of this formula, so none was compared.", "The relaxed crystal is itself among the listed phases, one from the Materials Project.", "r²SCAN puts grey tin, the reference for Sn, about 0.1 eV per atom too far below white tin, the metal (against the real difference in Mehl et al., arXiv:2010.07168). So a metal's formation energy can be about 0.1 eV too high for each Sn atom, as our fit to measured intermetallics also finds, with a wide scatter. That changes its energy above the hull only where elemental Sn is a competing phase."], "values": {"formation_energy_eV_per_atom": -0.519, "energy_above_hull_meV_per_atom": 0, "cohesive_energy_eV_per_atom": 3.76, "band_gap_eV": 0.0, "states_at_fermi_level_per_eV_per_atom": 0.49, "unenhanced_sommerfeld_coefficient_mJ_per_K2_per_mol_of_atoms": 1.15, "density_g_per_cm3": 6.54, "volume_Å3_per_atom": 24.35, "magnetic_order": "none", "formation_energy_with_spin_orbit_eV_per_atom": -0.519, "band_gap_with_spin_orbit_eV": 0.0, "states_at_fermi_level_with_spin_orbit_per_eV_per_atom": 0.49, "dimensions_of_bonding": 3, "is_polar": false, "nearest_neighbours_Å": {"Ni–Sn": 2.51, "Sr–Sn": 3.44}, "neighbours": {"Sr": "10 Sn at 3.44 to 3.71 Å and 4 Ni at 3.51 Å", "Ni": "5 Sn (1 at 2.51, 2 at 2.58 and 2 at 2.64 Å) and 4 Sr at 3.51 Å", "Sn1": "1 Ni at 2.51 Å, 2 Sn at 2.87 Å and 6 Sr (4 at 3.44 and 2 at 3.71 Å)", "Sn2": "4 Ni (2 at 2.58 and 2 at 2.64 Å), 4 Sn at 3.24 Å and 4 Sr (2 at 3.47 and 2 at 3.48 Å)"}, "lowest_mixture_of_other_formulas": [{"formula": "Ni6Sn5", "space_group": "C2/c", "share_of_atoms": 0.458, "formation_energy_eV_per_atom": -0.226, "structure_is_from": "our own calculations"}, {"formula": "SrSn", "space_group": "Cmcm", "share_of_atoms": 0.417, "formation_energy_eV_per_atom": -0.795, "structure_is_from": "the Materials Project"}, {"formula": "SrSn2", "space_group": "P6_3mc", "share_of_atoms": 0.125, "formation_energy_eV_per_atom": -0.604, "structure_is_by_analogy": true}], "energy_above_that_mixture_meV_per_atom": -8}, "structure": {"cell": {"a": 4.618, "b": 18.568, "c": 4.544}, "sites": [["Sr", "4c", 0, 0.1092, 0.25], ["Ni", "4c", 0, 0.3175, 0.25], ["Sn", "4c", 0, 0.4528, 0.25], ["Sn", "4c", 0, 0.7485, 0.25]], "relaxed_in": "r²SCAN", "before_relaxation": {"source": "a calculated one from the Materials Project", "space_group": "Cmcm", "cell": {"a": 4.616, "b": 18.592, "c": 4.55}, "sites": [["Sr", "4c", 0, 0.109, 0.25], ["Ni", "4c", 0, 0.3174, 0.25], ["Sn", "4c", 0, 0.4528, 0.25], ["Sn", "4c", 0, 0.7494, 0.25]]}}, "notes_on_the_results": {"notes": ["No lower state came from starting with parallel or opposed spins."]}, "run_times": {"relaxation_and_ground_state": ["r²SCAN single point, 9 runs (8 atoms): from 10 s (160 k-points, light settings) to 24 s (448 k-points) on 4 vCPUs (AMD EPYC), summing to 2.3 min.", "r²SCAN single point, 4 runs (16 atoms, spin-polarised, light settings): from 10 s (80 k-points) to 19 s (98 k-points) on 16 vCPUs (AMD EPYC), summing to 58 s.", "r²SCAN relaxation (8 atoms, 196 k-points, 6 steps): 15 s on 16 vCPUs (AMD EPYC).", "r²SCAN single point with band energies (8 atoms, 280 k-points, bands at 220 k-points): 10 s on 16 vCPUs (AMD EPYC).", "r²SCAN single point with density of states (8 atoms, 100 k-points, 800-point k-mesh for the density of states): 35 s on 4 vCPUs (AMD EPYC).", "r²SCAN+SOC single point with density of states (8 atoms, 100 k-points, 800-point k-mesh for the density of states): 29 s on 16 vCPUs (AMD EPYC).", "Together these used 41 vCPU-minutes."]}}